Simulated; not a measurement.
{"formula": "Ti5NbZn4", "space_group": "P4/mmm", "property": "magnetic moments under pressure", "method": {"name": "r²SCAN, from cells of slightly less and more volume with the shape and atoms relaxed, at 0 K", "program": "dft", "known_error": "In our tests of r²SCAN on three strongly magnetic metals, the net moment's fall with pressure was within 12% of the measured one in two of them, but three times too small in YFe₂, and in 29 crystals whose d ln m/d ln V was 1 or more, another meta-GGA found no magnetic order in half, and typically differed by a factor of two in the rest."}, "caution": "The crystal's structure or ground state is in some doubt; see the notes after the results.", "values": {"log_moment_slope_with_log_volume": 4.51, "hydrostatic_bulk_modulus_GPa": 113}, "structure": {"cell": {"a": 3.224, "c": 15.302}, "sites": [["Ti", "1a", 0, 0, 0], ["Ti", "2g", 0, 0, 0.1958], ["Ti", "2g", 0, 0, 0.3947], ["Nb", "1d", 0.5, 0.5, 0.5], ["Zn", "2h", 0.5, 0.5, 0.0972], ["Zn", "2h", 0.5, 0.5, 0.2953]], "relaxed_in": "r²SCAN", "starting_structure": "a calculated one from the Alexandria database"}, "ground_state": {"method": "r²SCAN", "program": "dft", "energy_above_hull_meV_per_atom": 38, "magnetic_order": "antiferromagnetic"}, "notes_on_the_results": {"notes": ["With 2% less and more volume (steps of 0.02 in ln V), and the shape and atoms relaxed, in the same magnetic order, the pressure changes by +2.35 and −2.17 GPa, which is a bulk modulus of 113 GPa. Each 1% of volume changes a by 0.39% and c by 0.22%.", "The integral of the spin density's size, which is 0.48 μB per atom, changes by −9.15% when squeezed and by +8.91% when stretched, so d ln m/d ln V is 4.51.", "The remaining notes are on the crystal's structure and ground state.", "Only some starts reach its moments, and DFT often gives such a metal moments that the real one lacks, so this one's may not be real."]}, "run_times": {"this_property": ["r²SCAN relaxation in a fixed cell, 5 runs (20 atoms, 288 k-points, spin-polarised): from 35 s (1 step) to 60 s (3 steps) on 16 vCPUs (AMD EPYC), summing to 4.2 min."]}}